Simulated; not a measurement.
{"formula": "W11MoO36", "space_group": "Pmmm", "property": "band gap under pressure", "method": {"name": "r²SCAN, from cells of slightly less and more volume with the shape and atoms relaxed, at 0 K", "program": "dft", "known_error": "In our tests of r²SCAN on nine mostly stiff crystals without moments, the gap's dE/d ln V was on average 1.0 eV from the measured one and its dE/dP 7 meV per GPa, though a soft crystal's error per GPa can be many times that."}, "notes": ["The slopes leave out spin–orbit coupling, which can change them."], "caution": "Some of these results are doubtful; see the notes after them.", "structure": {"cell": {"a": 3.796, "b": 7.382, "c": 25.565}, "sites": [["W", "1a", 0, 0, 0], ["W", "2r", 0, 0.5, 0.2501], ["W", "4u", 0, 0.2501, 0.3751], ["W", "4u", 0, 0.25, 0.125], ["Mo", "1c", 0, 0, 0.5], ["O", "1b", 0.5, 0, 0], ["O", "1d", 0.5, 0, 0.5], ["O", "2q", 0, 0, 0.1429], ["O", "2q", 0, 0, 0.3572], ["O", "2r", 0, 0.5, 0.1071], ["O", "2r", 0, 0.5, 0.3931], ["O", "2t", 0.5, 0.5, 0.2501], ["O", "4u", 0, 0.1779, 0.4464], ["O", "4u", 0, 0.1787, 0.0536], ["O", "4u", 0, 0.3214, 0.1965], ["O", "4u", 0, 0.3212, 0.3036], ["O", "4v", 0.5, 0.2501, 0.3752], ["O", "4v", 0.5, 0.25, 0.125]], "relaxed_in": "r²SCAN", "starting_structure": "a calculated one from the Materials Project"}, "values": {"gap_slope_with_pressure_meV_per_GPa": 8.0, "gap_slope_with_log_volume_eV": -1.52, "least_direct_gap_slope_with_log_volume_eV": null, "hydrostatic_bulk_modulus_GPa": 191}, "ground_state": {"method": "r²SCAN", "program": "dft", "energy_above_hull_meV_per_atom": 53, "band_gap_eV": 0.84, "band_gap_with_spin_orbit_eV": 0.79, "magnetic_order": "none"}, "notes_on_the_results": {"notes": ["With 2% less and more volume (steps of 0.02 in ln V), and the shape and atoms relaxed, the pressure changes by +3.95 and −3.70 GPa, which is a bulk modulus of 191 GPa. Each 1% of volume changes a by 0.28%, b by 0.36% and c by 0.36%.", "The r²SCAN gap changes by +30 meV when squeezed and by −31 meV when stretched, so dE/d ln V is −1.52 eV and dE/dP is 8.0 meV per GPa.", "The least direct gap is given no slope, since the cell folds the bands of a smaller one.", "Its elastic constants didn't settle whether the structure is mechanically stable, and these results are for it with its symmetry kept.", "The remaining notes are on the crystal's structure and ground state.", "At its size, the gap in r²SCAN is typically 20 to 40% too narrow, by our tests, and can be under half the real one."]}, "run_times": {"this_property": ["r²SCAN relaxation in a fixed cell, 6 runs (48 atoms, 56 k-points): from 27 s (1 step) to 85 s (4 steps) on 16 vCPUs (AMD EPYC), summing to 4.5 min.", "r²SCAN single point with band energies, 3 runs (48 atoms, 36 k-points, bands at 29 k-points): 26 to 29 s each on 16 vCPUs (AMD EPYC), summing to 82 s.", "Together these used 95 vCPU-minutes."]}}